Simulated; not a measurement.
{"formula": "Ba2TeS", "space_group": "Pmmn", "property": "orbital make-up of the electronic states", "method": {"name": "r²SCAN+rVV10, with Löwdin's projections of the states", "program": "our DFT code", "known_error": "In our tests on 61 crystals, our DFT code and VASP agreed within 0.05 eV on a centre and 1 point on a share nine times in ten, but another choice of orbitals often changes a share by 10 to 60% of itself, and typically moves a centre by 0.1 eV, or by 0.3 for an early metal's d and 0.7 for a metal's p."}, "notes": ["Our DFT code projects the states on free atoms' orbitals, made orthogonal by Löwdin's method, and our own script averages over energy, so counts and shares are approximate.", "A shell's centre is the mean energy of the middle 80% of its filled states, over all its element's atoms, and its marks are the means around their 10% and 90% points. Its count includes its share of the bonds, so a formally empty shell has one too.", "Energies are from the valence-band top, and states are counted down to −17 eV. A shell may have gaps between its marks, so its centre is a mean and needn't be a level. Weight in a distant band can pull a mark far out, and the centre too.", "The shares of the highest filled and the lowest empty state are means over any states that are degenerate with them. Those within 0.3 eV can differ, since a flatter band nearby can outweigh that state.", "The rest of the states lies in shells that aren't named, such as most elements' outer s, or in no orbital, as between the atoms. Most metals' empty p shells aren't projected on, so their neighbours' counts and shares take in part of that weight.", "The empty d shell of Ba is projected on for the shares, and not for the counts.", "The d shell of Ba is wide enough to take in part of the neighbours' states, so its weight in the filled states can be too high.", "These states are calculated without spin–orbit coupling, which would split Ba 5p and Te 5p.", "The remaining notes are on the crystal's structure and ground state.", "The gap in r²SCAN+rVV10 is typically 20 to 30% too narrow, by our tests.", "With spin–orbit coupling a gap in r²SCAN+rVV10 is usually too narrow, so it needn't be nearer the real one than the gap without."], "caution": "The crystal's structure or ground state is in some doubt; see the notes after the results.", "structure": {"origin_choice": 2, "cell": {"a": 4.695, "b": 6.762, "c": 9.523}, "sites": [["Ba", "2a", 0.25, 0.25, 0.1067], ["Ba", "2a", 0.25, 0.25, 0.6462], ["Te", "2b", 0.25, 0.75, 0.6264], ["S", "2b", 0.25, 0.75, 0.1186]], "relaxed_in": "r²SCAN+rVV10", "starting_structure": "a calculated one from the Open Quantum Materials Database"}, "values": {"filled_shells": {"Ba 5p": {"electrons_per_atom": 6.0, "centre_eV": -12.4, "lower_mark_eV": -12.8, "upper_mark_eV": -11.7}, "Te 5s": {"electrons_per_atom": 1.8, "centre_eV": -9.22, "lower_mark_eV": -10.6, "upper_mark_eV": -9.1}, "Te 5p": {"electrons_per_atom": 5.4, "centre_eV": -0.92, "lower_mark_eV": -1.8, "upper_mark_eV": -0.4}, "S 3p": {"electrons_per_atom": 5.5, "centre_eV": -1.43, "lower_mark_eV": -2.0, "upper_mark_eV": -0.9}}, "shares_within_0.3_eV_of_the_valence_band_top_percent": {"Te 5p": 80, "Ba 5d": 9, "S 3p": 7, "the rest": 3}, "shares_within_0.3_eV_of_the_conduction_band_bottom_percent": {"Ba 5d": 95, "Te 5p": 1, "S 3p": 1, "the rest": 3}, "shares_of_the_highest_filled_state_percent": {"Te 5p": 80, "S 3p": 14, "Ba 5d": 4, "the rest": 2}, "shares_of_the_lowest_empty_state_percent": {"Ba 5d": 98, "the rest": 2}}, "ground_state": {"method": "r²SCAN+rVV10", "program": "our DFT code", "energy_above_hull_meV_per_atom": 40, "magnetic_order": "none"}, "notes_on_the_results": {"notes": ["The highest energy at which Ba 5p holds most of the states is −12.14 eV, and the next band begins 1.20 eV above that.", "The remaining notes are on the crystal's structure and ground state.", "Another structure of this formula, one from Alexandria in space group R-3m, lies 9 meV per atom below the crystal."]}, "run_times": {"this_property": ["Our DFT code, r²SCAN+rVV10 single point with density of states, 2 runs (8 atoms, 72 k-points, 576-point k-mesh for the density of states): 22 to 24 s each on 16 vCPUs (AMD EPYC).", "Of these, the runs added for the analysis of the shells (methods run: r²SCAN+rVV10) used 5.9 vCPU-minutes.", "Of these, the runs added for the analysis of the band edges (methods run: r²SCAN+rVV10) used 6.4 vCPU-minutes.", "A calculation may also rest on runs that weren't added for it."]}}